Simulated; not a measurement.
{"formula": "YMoF6", "space_group": "R-3", "property": "magnetic ordering temperature, exchange couplings and magnons", "method": {"name": "r²SCAN+U (U = 2.7 eV on Mo) fit to collinear orders' energies, with a classical Monte Carlo", "program": "The DFT code and UppASD 6.0.2", "known_error": "On oxides and fluorides with a U it was mostly too low, and came within a quarter of the measured ordering temperature for 7 of 9 in our first test but only 1 of 11 in a second, where it gave 0.1 to 2 times the measured one, and it was far too high for a ferromagnetic iodide."}, "notes": ["The couplings are from the energies of collinear orders, with the relaxed crystal held. 12 runs were made, in cells of up to 32 atoms. The k-meshes have 16 to 36 points.", "The magnons are from linear spin-wave theory without anisotropy.", "The Curie–Weiss temperature is much rougher than an ordering temperature, and can have the wrong sign where couplings compete.", "A coupling's neighbours are the number of such pairs that an atom of its first site has, on average.", "With the same couplings, quantum spins S would have mean-field and Curie–Weiss temperatures (S + 1)/S times as large as these classical ones.", "With a U the couplings and magnons may still be too strong. Classical spins order too low, which can hide that in the temperature.", "The remaining notes are on the crystal's structure and ground state.", "The gap in r²SCAN+U may be too narrow, but a U on Mo or W can also open a gap in a crystal that is really a metal.", "r²SCAN+U can choose the wrong magnetic order, or give one to a crystal that really has none."], "caution": "Some of these results are doubtful; see the notes after them.", "values": {"neel_temperature_K": 0.72, "mean_field_temperature_K": 1.2, "curie_weiss_temperature_K": -3.0, "model_keeps_the_order": true, "magnon_bandwidth_meV": 0.37, "fastest_magnon_speed_km_per_s": 0.27, "slowest_magnon_speed_km_per_s": 0.07, "mean_spins_with_what_they_induce_μB": {"Mo": 3.0}, "chief_couplings": [{"pair": "Mo–Mo", "distance_Å": 5.8, "neighbours": 6, "spins": "parallel", "J_meV": -0.04}, {"pair": "Mo–Mo", "distance_Å": 5.94, "neighbours": 6, "spins": "opposed", "J_meV": -0.07}, {"pair": "Mo–Mo", "distance_Å": 8.3, "neighbours": 6, "spins": "opposed", "J_meV": -0.02}]}, "structure": {"cell": {"a": 5.802, "c": 14.71}, "sites": [["Y", "3a", 0, 0, 0], ["Mo", "3b", 0, 0, 0.5], ["F", "18f", 0.0094, 0.4328, 0.2479]], "relaxed_in": "r²SCAN+U (U = 2.7 eV on Mo)", "starting_structure": "a calculated one from the Alexandria database"}, "ground_state": {"method": "r²SCAN+U", "program": "dft", "energy_above_hull_meV_per_atom": 53, "magnetic_order": "antiferromagnetic"}, "notes_on_the_results": {"notes": ["They are fitted to E = −Σ J e·e over pairs of unit vectors, so a positive J favours parallel spins. There are 3 couplings, out to 8.3 Å, which take in those of longer bonds. The fit misses the energies by 0.00 meV per spin, where those energies span 0.55 meV per spin.", "All of one atom's couplings add up to: Mo +0.31 meV. In such a sum each counts as positive where it favours this order. In the model, parallel spins lie 0.55 meV per spin above this order, with the structure held.", "In the model this order is stable against every small turn, so no spiral, canting or other order lies lower.", "Couplings that oppose this order cancel 43% of those that favour it. The Monte Carlo's figure is sensitive to errors in that share."]}, "run_times": {"this_property": ["r²SCAN+U single point, 4 runs (16 atoms, 32 k-points, spin-polarised): 8 to 23 s each on 4 vCPUs (AMD EPYC), summing to 56 s.", "r²SCAN+U single point, 8 runs (spin-polarised): from 8 s (16 atoms, 36 k-points) to 22 s (32 atoms, 3×3×3 k-mesh) on 16 vCPUs (AMD EPYC), summing to 1.7 min.", "UppASD, classical Heisenberg Monte Carlo temperature scan with the model's ground state and spin waves (2 spins and 18 couplings per cell, supercells of some thousands of spins): 26 s on 16 vCPUs (AMD EPYC).", "Together these used 38 vCPU-minutes."]}}